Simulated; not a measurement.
{"formula": "Sc4Ge2O", "space_group": "I4/mmm", "property": "a calculation that gave no result", "of": {"calculation": "magnetocrystalline anisotropy", "settings": {"functional": "r2SCAN", "self-consistent": false}}, "method": {"name": "magnetocrystalline anisotropy, for the crystal as relaxed in r²SCAN", "program": "dft"}, "notes": ["The remaining notes are on the crystal's structure and ground state.", "r²SCAN can give a metal moments that are too large, or that the real one lacks, and can choose the wrong order."], "structure": {"cell": {"a": 4.156, "c": 14.691}, "sites": [["Sc", "4c", 0, 0.5, 0], ["Sc", "4e", 0, 0, 0.1728], ["Ge", "4e", 0, 0, 0.3618], ["O", "2a", 0, 0, 0]], "relaxed_in": "r²SCAN", "starting_structure": "a calculated one from the Alexandria database"}, "ground_state": {"method": "r²SCAN", "program": "dft", "energy_above_hull_meV_per_atom": 99, "magnetic_order": "ferromagnetic"}, "notes_on_the_results": {"notes": ["The anisotropy is not settled, since the spins' response to spin–orbit coupling could not be solved."]}, "run_times": {"this_calculation": ["r²SCAN single point with force-theorem magnetic anisotropy, stopped by an error (7 atoms, 486 k-points, spin-polarised): 22 s on 16 vCPUs (AMD EPYC)."]}}